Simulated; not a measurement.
{"molecule": "Zr(NMe2)(OH)2", "what": "How (dimethylamido)dihydroxozirconium ionises, takes up an electron and breaks into ions, in the gas", "formula": "C2H8NO2Zr", "ligands": {"NMe2": "dimethylamido", "OH": "hydroxo"}, "about": "Each species is calculated as one molecule in vacuum, in its lowest form found. Molecules are chosen to fill series, and some have never been made.", "series": ["The ions of M(NMe2)(OH)2, in the gas", "The ions of Zr(OH)2X, in the gas", "The ions of Zr(NMe2)X2, in the gas", "The ions of Zr(NMe2)ₙ(OH)2, in the gas", "The ions of Zr(NMe2)₃₋ₙ(OH)ₙ, in the gas", "The ions of Zr(NMe2)(OH)ₙ, in the gas", "Ions by the loss of NMe2 from M(NMe2)(OH)2, in the gas", "Ions by the loss of X from Zr(OH)2X, in the gas", "Ions by the loss of NMe2 from Zr(NMe2)X2, in the gas", "Ions by the loss of NMe2 from Zr(NMe2)₃₋ₙ(OH)ₙ, in the gas", "Ions by the loss of NMe2 from Zr(NMe2)(OH)ₙ, in the gas", "Ions by the loss of OH from M(NMe2)(OH)2, in the gas", "Ions by the loss of OH from Zr(OH)2X, in the gas", "Ions by the loss of X from Zr(NMe2)X2, in the gas", "Ions by the loss of OH from Zr(NMe2)ₙ(OH)2, in the gas", "Ions by the loss of OH from Zr(NMe2)₃₋ₙ(OH)ₙ, in the gas", "Ions by the loss of OH from Zr(NMe2)(OH)ₙ, in the gas"], "method": {"program": "PySCF 2.15.1, with density fitting. Our own code converges most of its orbitals, by direct minimisation, moves the atoms, and does some of its sums in a faster order.", "structures": "Relaxed in ωB97X-D3(BJ) and def2-TZVP (def2-SVP on C and H past 12 atoms), with core potentials beyond Kr, and with diffuse s and p functions for an anion. Differences of its forces gave the harmonic vibrations. Hirshfeld's charges and spins rest on spherical, spin-restricted Hartree–Fock atoms in their ground configurations, with fractional fillings.", "search": "A neutral's shapes, conformers and spins were searched with the learned potential OrbMol-v2, and then with DFT. Each ion was relaxed in its likely spins, first in def2-SVP, from the neutral's structure, from forms that the potential proposed and, with up to 8 atoms, from stretched and bent ones. NMe2⁺ also started with a hydrogen moved on to the radical's N, O or S. An ion is given in the lowest form that any start reached, even if its bonds changed. Other isomers weren't searched for, and may lie lower. For Zr(NMe2)(OH)2⁻, a low form with other bonds that the search had passed over was then tried in ωB97M-V. Whatever its spin, such a further form is given only if, with the shared terms, it's over 0.05 eV below the first in ωB97M-V, and below it in another functional too.", "energies": "Differences of single points on those structures, with all electrons and scalar relativity (X2C), in x2c-TZVPPall with diffuse s, p and d functions (on H, x2c-TZVPall with a diffuse s). Each electronic state is the lowest found in ωB97X-D3(BJ), and the other methods start from it. Open shells are unrestricted, and so is a singlet where that was found to lower it. The main method is ωB97M-V, whose VV10 term is added after convergence, and B2GP-PLYP is a double hybrid. Each species has the spin that is lowest in ωB97M-V, unless all three other functionals put another lower. PBE0, and r²SCAN more so, tend to spread a hole or an extra electron too widely, which makes such ions too stable. An anion counts only if it holds its electron, in ωB97M-V and at its own structure, since the energy of one that doesn't depends on the basis.", "CCSD(T)": "On BHandHLYP's determinant of the same state, in x2c-QZVPPall with diffuse s to f functions (on H, x2c-TZVPPall with diffuse s and p). The empty orbitals are cut to the natural ones with fillings over about 10⁻⁴, and MP2 adds the rest. The valence is correlated, with the outer core of groups 1 to 12 and the filled d shell of groups 13 and 14. It isn't extrapolated to a complete basis.", "shared_terms": "Every method's value includes the same spin–orbit shift, from two-component X2C with Boettger's screening, in a split-valence basis, with 30% exact and 70% non-collinear Slater exchange, whose spin part is scaled where a transition metal's spin would otherwise change. In tests that scaling itself lowered a state by up to 0.14 eV (2% of an ionisation energy), and which states had it isn't recorded. The shift can also miss much of a degenerate level's lowering, which matters most in small radicals of heavy metals. Adiabatic values and thresholds are for 0 K, with the same unscaled zero-point energies. Vertical ones have none. An affinity is positive where the anion lies below the neutral.", "neutrals_whose_search_was_refined_in_PBE0-D3(BJ)_in_dft": ["Zr(NMe2)(OH)2", "Zr(OH)2", "NMe2", "OH"]}, "checks_against_measurements": ["On 24 measured vertical ionisation energies of transition metals' compounds (d⁰ and d¹⁰ halides and oxides, metallocenes and two carbonyls), ωB97M-V is off by a mean of 0.22 eV (2.3%), which passes the limit of 5% that was set beforehand, as do its trends. It had no case like this one, so this counts as unchecked.", "On 23 measured adiabatic ionisation energies of transition metals' compounds (small oxides, carbonyls, Cp compounds and three monofluorides), ωB97M-V is off by a mean of 0.22 eV (2.9%), which passes the limit of 5% that was set beforehand, as do its trends. It had no case like this one, so this counts as unchecked.", "On 36 measured adiabatic electron affinities of transition metals' compounds (mostly oxides and carbonyls, with only two halides), ωB97M-V is off by a mean of 0.20 eV (9.8%), which passes the limit of 12% that was set beforehand, as do its trends. It had no case like this one, so this counts as unchecked.", "On 14 measured vertical detachment energies (two thirds of them of metal halides' closed-shell anions), ωB97M-V is off by a mean of 0.13 eV (2.7%), but that is too few to judge. It gave no value for 1 more. Its mean signed error is -2.0%, and its largest is 0.22 eV. Its differences between related molecules are 17% off, and 5 of the 5 that are clearly not zero have the right sign. The other methods' mean errors are PBE0-D3(BJ) 11.1% on 14, r²SCAN-D4 15.0% on 14, B2GP-PLYP-D3(BJ) 5.4% on 14, CCSD(T) 1.2% on 14.", "On 16 measured thresholds of dissociative ionisation (of halomethanes, three hydrides and three carbonyls), ωB97M-V is off by a mean of 0.25 eV (2.1%), which passes the limit of 3% that was set beforehand, as do its trends. It had no case like this one, so this counts as unchecked.", "Vertical affinities and the other thresholds have no check of their own."], "check_of_the_search": "120 of these molecules, of up to 25 atoms, were drawn at random and calculated again from other starts, with twice the search. Of 63 main-group ones, 59 kept their ionisation energies and adiabatic affinity within 0.05 eV (about 0.5% of an ionisation energy), and in 1 a value changed by over 0.2 eV or only one search found the ion. Of 57 with a transition metal, 54 kept their ionisation energies and adiabatic affinity within 0.05 eV (about 0.5% of an ionisation energy), and in none a value changed by over 0.2 eV or only one search found the ion.", "check_in_a_second_code": "Psi4 1.11 repeated ωB97M-V's single points for 56 small molecules drawn at random, from its own first guess and with no search for the electronic state. Of 99 adiabatic ionisation energies and affinities, 88 agree within 0.02 eV (about 0.2% of an ionisation energy, or 1% of an affinity), and 9 differ by over 0.1 eV. In 8 of those Psi4's total energies are the higher, as they would be if it stopped in a higher state. The median difference is 0.3 meV. ", "doubts": ["Some of these results are doubtful; see the notes after them."], "ionisation": {"vertical_ionisation_energy": {"eV": {"ωB97M-V": 5.96, "PBE0-D3(BJ)": 5.98, "r²SCAN-D4": 5.97, "B2GP-PLYP-D3(BJ)": 5.92, "CCSD(T)": 5.98}, "agreement": "They agree on its sign, and span 0.06 eV (1% of ωB97M-V's).", "of_which_eV": {"spin–orbit": 0.0}}, "adiabatic_ionisation_energy": {"eV": {"ωB97M-V": 5.85, "PBE0-D3(BJ)": 5.86, "r²SCAN-D4": 5.88, "B2GP-PLYP-D3(BJ)": 5.83, "CCSD(T)": 5.9}, "agreement": "They agree on its sign, and span 0.07 eV (1% of ωB97M-V's).", "of_which_eV": {"zero-point": 0.05, "spin–orbit": 0.0}}, "the_ion's_relaxation_from_the_neutral's_structure_in_ωB97M-V_eV": -0.16, "the_orbital_that_is_emptied_in_ωB97M-V": {"percent_on": {"Zr 4d": 63, "Zr 5s": 34}, "rms_radius_Å": 1.7, "without_that_electron_it_is_a": "singlet"}}, "attachment": {"vertical_electron_affinity": {"eV": {"ωB97M-V": 0.05, "PBE0-D3(BJ)": 0.03, "r²SCAN-D4": -0.01, "B2GP-PLYP-D3(BJ)": 0.17, "CCSD(T)": 0.27}, "agreement": "They leave its sign open, as one is within 0.05 eV of zero, and span 0.28 eV.", "of_which_eV": {"spin–orbit": 0.0}}, "adiabatic_electron_affinity": {"eV": {"ωB97M-V": 0.17, "PBE0-D3(BJ)": 0.14, "r²SCAN-D4": 0.12, "B2GP-PLYP-D3(BJ)": 0.27, "CCSD(T)": 0.37}, "agreement": "They agree on its sign, and span 0.25 eV (147% of ωB97M-V's).", "of_which_eV": {"zero-point": 0.06, "spin–orbit": 0.0}}, "anion's_vertical_detachment_energy": {"eV": {"ωB97M-V": 0.2, "PBE0-D3(BJ)": 0.15, "r²SCAN-D4": 0.11, "B2GP-PLYP-D3(BJ)": 0.29, "CCSD(T)": 0.4}, "agreement": "They agree on its sign, and span 0.29 eV (145% of ωB97M-V's).", "of_which_eV": {"spin–orbit": 0.0}}, "the_ion's_relaxation_from_the_neutral's_structure_in_ωB97M-V_eV": -0.06, "the_extra_electron's_orbital_in_the_relaxed_anion_in_ωB97M-V": {"percent_on": {"Zr 5s": 47, "Zr 4d": 41, "beyond the free atoms' filled and partly filled shells": 11}, "rms_radius_Å": 2.6, "without_that_electron_it_is_a": "doublet"}}, "breaking": {"a_threshold_is": "The least energy that an electron has to bring, for two parts at rest in their lowest forms. An ion can appear later than that, since no barrier or rate of breaking is calculated, and attachment happens only at the molecule's resonances, which aren't calculated either. A negative threshold means that the step gives out energy. To break a bond into neutrals or an ion pair, an electron usually has to excite the molecule first, which can take several eV more than the energy given. Only the breaks that are listed were calculated, and another, such as one within a ligand or the loss of H2 or HX, may need less.", "breaks": [{"parts": [{"species": "Zr(OH)2", "name": "dihydroxozirconium", "spins": {"Zr(OH)2": "triplet", "Zr(OH)2⁺": "doublet", "Zr(OH)2⁻": "doublet"}, "in_ωB97M-V_eV": {"adiabatic ionisation energy": 6.05, "adiabatic electron affinity": 0.65}}, {"species": "NMe2", "name": "dimethylaminyl radical", "spins": {"NMe2": "doublet", "NMe2⁺": "singlet", "NMe2⁻": "singlet"}, "in_ωB97M-V_eV": {"adiabatic ionisation energy, to NMe2⁺ (rearranged)": 5.76, "adiabatic electron affinity": 0.47}, "notes": ["NMe2⁺ has 1 stretched or broken C–H bond (1.97 Å) and 1 new N–H contact at a bonding distance (1.02 Å).", "In the search's def2-SVP, the lowest form with the neutral's bonds is a triplet 3.2 eV higher, which may not be a minimum."]}], "thresholds": [{"bond dissociation energy at 0 K": "Zr(NMe2)(OH)2 → Zr(OH)2 + NMe2", "eV": {"ωB97M-V": 4.04, "PBE0-D3(BJ)": 3.93, "r²SCAN-D4": 3.87, "B2GP-PLYP-D3(BJ)": 4.14, "CCSD(T)": 4.17}, "agreement": "They agree on its sign, and span 0.30 eV (7% of ωB97M-V's).", "of_which_eV": {"zero-point": -0.1, "spin–orbit": -0.01}}, {"dissociative ionisation": "e⁻ + Zr(NMe2)(OH)2 → Zr(OH)2⁺ + NMe2 + 2 e⁻", "eV": {"ωB97M-V": 10.09, "PBE0-D3(BJ)": 10.04, "r²SCAN-D4": 9.97, "B2GP-PLYP-D3(BJ)": 10.26, "CCSD(T)": 10.33}, "agreement": "They agree on its sign, and span 0.36 eV (4% of ωB97M-V's).", "of_which_eV": {"zero-point": -0.08, "spin–orbit": 0.0}, "dissociation_energy_of_Zr(NMe2)(OH)2⁺_into_these_in_ωB97M-V_eV": 4.24}, {"dissociative ionisation": "e⁻ + Zr(NMe2)(OH)2 → Zr(OH)2 + NMe2⁺ (rearranged) + 2 e⁻", "eV": {"ωB97M-V": 9.8, "PBE0-D3(BJ)": 9.81, "r²SCAN-D4": 9.86, "B2GP-PLYP-D3(BJ)": 9.87, "CCSD(T)": 9.91}, "agreement": "They agree on its sign, and span 0.11 eV (1% of ωB97M-V's).", "of_which_eV": {"zero-point": 0.04, "spin–orbit": -0.01}, "dissociation_energy_of_Zr(NMe2)(OH)2⁺_into_these_in_ωB97M-V_eV": 3.95}, {"dissociative attachment": "e⁻ + Zr(NMe2)(OH)2 → Zr(OH)2⁻ + NMe2", "eV": {"ωB97M-V": 3.39, "PBE0-D3(BJ)": 3.48, "r²SCAN-D4": 3.46, "B2GP-PLYP-D3(BJ)": 3.55, "CCSD(T)": 3.44}, "agreement": "They agree on its sign, and span 0.16 eV (5% of ωB97M-V's).", "of_which_eV": {"zero-point": -0.14, "spin–orbit": -0.01}, "dissociation_energy_of_Zr(NMe2)(OH)2⁻_into_these_in_ωB97M-V_eV": 3.56}, {"dissociative attachment": "e⁻ + Zr(NMe2)(OH)2 → Zr(OH)2 + NMe2⁻", "eV": {"ωB97M-V": 3.58, "PBE0-D3(BJ)": 3.53, "r²SCAN-D4": 3.47, "B2GP-PLYP-D3(BJ)": 3.67, "CCSD(T)": 3.66}, "agreement": "They agree on its sign, and span 0.20 eV (6% of ωB97M-V's).", "of_which_eV": {"zero-point": -0.18, "spin–orbit": -0.01}, "dissociation_energy_of_Zr(NMe2)(OH)2⁻_into_these_in_ωB97M-V_eV": 3.75}, {"ion pair": "e⁻ + Zr(NMe2)(OH)2 → Zr(OH)2⁻ + NMe2⁺ (rearranged) + e⁻", "eV": {"ωB97M-V": 9.15, "PBE0-D3(BJ)": 9.36, "r²SCAN-D4": 9.45, "B2GP-PLYP-D3(BJ)": 9.28, "CCSD(T)": 9.18}, "agreement": "They agree on its sign, and span 0.30 eV (3% of ωB97M-V's).", "of_which_eV": {"zero-point": 0.01, "spin–orbit": -0.01}}]}, {"parts": [{"species": "Zr(NMe2)(OH)", "name": "(dimethylamido)(hydroxo)zirconium", "spins": {"Zr(NMe2)(OH)": "singlet", "Zr(NMe2)(OH)⁺": "doublet", "Zr(NMe2)(OH)⁻": "doublet"}, "in_ωB97M-V_eV": {"adiabatic ionisation energy": 5.66, "adiabatic electron affinity": 0.47}}, {"species": "OH", "name": "hydroxyl radical", "spins": {"OH": "doublet", "OH⁺": "triplet", "OH⁻": "singlet"}, "in_ωB97M-V_eV": {"adiabatic ionisation energy": 12.98, "adiabatic electron affinity": 1.7}}], "thresholds": [{"bond dissociation energy at 0 K": "Zr(NMe2)(OH)2 → Zr(NMe2)(OH) + OH", "eV": {"ωB97M-V": 5.69, "PBE0-D3(BJ)": 5.62, "r²SCAN-D4": 5.66, "B2GP-PLYP-D3(BJ)": 5.79, "CCSD(T)": 5.76}, "agreement": "They agree on its sign, and span 0.17 eV (3% of ωB97M-V's).", "of_which_eV": {"zero-point": -0.1, "spin–orbit": -0.02}}, {"dissociative ionisation": "e⁻ + Zr(NMe2)(OH)2 → Zr(NMe2)(OH)⁺ + OH + 2 e⁻", "eV": {"ωB97M-V": 11.35, "PBE0-D3(BJ)": 11.2, "r²SCAN-D4": 11.21, "B2GP-PLYP-D3(BJ)": 11.35, "CCSD(T)": 11.45}, "agreement": "They agree on its sign, and span 0.25 eV (2% of ωB97M-V's).", "of_which_eV": {"zero-point": -0.08, "spin–orbit": 0.0}, "dissociation_energy_of_Zr(NMe2)(OH)2⁺_into_these_in_ωB97M-V_eV": 5.5}, {"dissociative ionisation": "e⁻ + Zr(NMe2)(OH)2 → Zr(NMe2)(OH) + OH⁺ + 2 e⁻", "eV": {"ωB97M-V": 18.67, "PBE0-D3(BJ)": 18.57, "r²SCAN-D4": 18.66, "B2GP-PLYP-D3(BJ)": 18.72, "CCSD(T)": 18.68}, "agreement": "They agree on its sign, and span 0.15 eV (1% of ωB97M-V's).", "of_which_eV": {"zero-point": -0.15, "spin–orbit": -0.02}, "dissociation_energy_of_Zr(NMe2)(OH)2⁺_into_these_in_ωB97M-V_eV": 12.82}, {"dissociative attachment": "e⁻ + Zr(NMe2)(OH)2 → Zr(NMe2)(OH)⁻ + OH", "eV": {"ωB97M-V": 5.22, "PBE0-D3(BJ)": 5.17, "r²SCAN-D4": 5.26, "B2GP-PLYP-D3(BJ)": 5.31, "CCSD(T)": 5.19}, "agreement": "They agree on its sign, and span 0.14 eV (3% of ωB97M-V's).", "of_which_eV": {"zero-point": -0.16, "spin–orbit": -0.01}, "dissociation_energy_of_Zr(NMe2)(OH)2⁻_into_these_in_ωB97M-V_eV": 5.39}, {"dissociative attachment": "e⁻ + Zr(NMe2)(OH)2 → Zr(NMe2)(OH) + OH⁻", "eV": {"ωB97M-V": 3.99, "PBE0-D3(BJ)": 4.04, "r²SCAN-D4": 4.05, "B2GP-PLYP-D3(BJ)": 4.05, "CCSD(T)": 3.98}, "agreement": "They agree on its sign, and span 0.07 eV (2% of ωB97M-V's).", "of_which_eV": {"zero-point": -0.1, "spin–orbit": -0.02}, "dissociation_energy_of_Zr(NMe2)(OH)2⁻_into_these_in_ωB97M-V_eV": 4.16}, {"ion pair": "e⁻ + Zr(NMe2)(OH)2 → Zr(NMe2)(OH)⁺ + OH⁻ + e⁻", "eV": {"ωB97M-V": 9.64, "PBE0-D3(BJ)": 9.62, "r²SCAN-D4": 9.6, "B2GP-PLYP-D3(BJ)": 9.61, "CCSD(T)": 9.67}, "agreement": "They agree on its sign, and span 0.07 eV (1% of ωB97M-V's).", "of_which_eV": {"zero-point": -0.08, "spin–orbit": 0.0}}]}], "notes": ["In ωB97M-V the lowest dissociative ionisation here is e⁻ + Zr(NMe2)(OH)2 → Zr(OH)2 + NMe2⁺ (rearranged) + 2 e⁻, at 9.80 eV. It's the lowest in the other methods too.", "Of the thresholds given, the lowest whose ion keeps its own bonds is e⁻ + Zr(NMe2)(OH)2 → Zr(OH)2⁺ + NMe2 + 2 e⁻, at 10.09 eV.", "In ωB97M-V the lowest dissociative attachment here is e⁻ + Zr(NMe2)(OH)2 → Zr(OH)2⁻ + NMe2, at 3.39 eV. It's the lowest in the other methods too."]}, "structures": [{"species": "Zr(NMe2)(OH)2", "spin": "doublet", "⟨S²⟩_in_ωB97M-V": 0.75, "in_ωB97X-D3(BJ)": {"parts": [{"part": "Zr", "count": 1, "Hirshfeld_charge_e": 0.6, "Hirshfeld_spin": 0.96}, {"part": "NMe2", "count": 1, "distances_Å": {"Zr–N": 2.027}, "Hirshfeld_charge_e": -0.14, "Hirshfeld_spin": 0.01}, {"part": "OH", "count": 2, "distances_Å": {"Zr–O": 1.946}, "Hirshfeld_charge_e": -0.23, "Hirshfeld_spin": 0.01}], "angles_degrees": {"N–Zr–O": [115], "O–Zr–O": [130]}, "zero_point_energy_eV": 2.906, "atoms_Å": "Zr 0.000 0.000 0.000; C -1.156 -1.975 -2.056; N -0.697 -0.622 -1.799; C -0.794 0.238 -2.964; H -0.564 -2.461 -2.855; H -1.064 -2.592 -1.148; H -2.218 -1.992 -2.369; H -0.435 1.253 -2.726; H -1.839 0.325 -3.320; H -0.185 -0.146 -3.806; O 0.550 1.865 0.077; H 0.873 2.717 0.362; O 0.018 -1.361 1.389; H 0.126 -1.833 2.213"}}, {"species": "Zr(NMe2)(OH)2⁺", "spin": "singlet", "spins_relaxed": ["singlet", "triplet"], "starts_relaxed": {"by the learned potential": 34, "by DFT": 3}, "in_ωB97X-D3(BJ)": {"parts": [{"part": "Zr", "count": 1, "Hirshfeld_charge_e": 1.16}, {"part": "NMe2", "count": 1, "distances_Å": {"Zr–N": 1.958}, "Hirshfeld_charge_e": 0.1}, {"part": "OH", "count": 2, "distances_Å": {"Zr–O": 1.893}, "Hirshfeld_charge_e": -0.13}], "angles_degrees": {"N–Zr–O": [111], "O–Zr–O": [125]}, "zero_point_energy_eV": 2.955, "atoms_Å": "Zr 0.000 0.000 0.000; C -0.005 2.818 1.088; N -0.702 1.531 0.999; C -2.023 1.538 1.637; H 0.970 2.768 0.578; H 0.166 3.086 2.143; H -0.604 3.614 0.616; H -2.514 0.559 1.525; H -1.925 1.759 2.712; H -2.667 2.305 1.178; O -1.370 -1.240 -0.414; H -1.957 -1.885 -0.819; O 1.390 0.524 -1.174; H 1.998 0.639 -1.910"}}, {"species": "Zr(NMe2)(OH)2⁻", "spin": "singlet", "spins_relaxed": ["singlet", "triplet"], "starts_relaxed": {"by the learned potential": 60, "by DFT": 6}, "in_ωB97X-D3(BJ)": {"parts": [{"part": "Zr", "count": 1, "Hirshfeld_charge_e": -0.03}, {"part": "NMe2", "count": 1, "distances_Å": {"Zr–N": 2.058}, "Hirshfeld_charge_e": -0.34}, {"part": "OH", "count": 2, "distances_Å": {"Zr–O": 1.978}, "Hirshfeld_charge_e": -0.32}], "angles_degrees": {"N–Zr–O": [112], "O–Zr–O": [136]}, "zero_point_energy_eV": 2.847, "atoms_Å": "Zr 0.000 0.000 0.000; C -1.224 -1.957 -2.068; N -0.718 -0.629 -1.823; C -0.767 0.213 -2.993; H -0.645 -2.487 -2.857; H -1.167 -2.566 -1.151; H -2.288 -1.946 -2.395; H -0.373 1.216 -2.760; H -1.805 0.342 -3.372; H -0.161 -0.198 -3.830; O 0.596 1.885 -0.049; H 0.951 2.585 0.495; O -0.074 -1.431 1.361; H 0.092 -1.624 2.282"}}], "notes_on_the_results": {"doubts": ["The methods disagree on the spin of Zr(OH)2: the singlet is lower in ωB97M-V, by up to 0.05 eV. The relaxed Zr(OH)2 is taken as the triplet in every method.", "The methods disagree on the spin of Zr(NMe2)(OH): the triplet is lower in PBE0-D3(BJ) and r²SCAN-D4, by up to 0.05 eV. The relaxed Zr(NMe2)(OH) is taken as the singlet in every method.", "In ωB97M-V, Zr(NMe2)(OH) is a mixture of spins (⟨S²⟩ is 0.56, against 0.00 for a pure singlet), and no energy is corrected for that.", "In the reference determinant of B2GP-PLYP-D3(BJ), Zr(NMe2)(OH)⁻ is a mixture of spins (⟨S²⟩ is 0.91, against 0.75 for a pure doublet), which makes B2GP-PLYP-D3(BJ) less sure.", "Zr(NMe2)(OH)2⁻ holds its electron so weakly that more diffuse functions might bind it markedly more."]}, "run_times": ["ωB97X-D3(BJ) relaxations of a neutral species, with its vibrations, and its single points in four functionals and with spin–orbit coupling, and its ions at that structure, its Hartree–Fock orbitals and its dipole in small fields, in PySCF, 2 runs (12 to 14 atoms): 1,320 to 1,527 s each on 8 vCPUs (AMD EPYC, Intel Xeon).", "CCSD(T) in a quadruple-zeta basis, in PySCF, 12 runs (12 to 14 atoms): 434 to 5,330 s each on 16 vCPUs (AMD EPYC, Intel Xeon).", "search over the ions' shapes, conformers and spins, with the learned potential OrbMol-v2, 4 runs (5 to 14 atoms): 32 to 108 s each on 4 vCPUs (AMD EPYC, Intel Xeon).", "ωB97X-D3(BJ) relaxations of a cation, with its vibrations, and its single points in four functionals and with spin–orbit coupling, in PySCF, 2 runs (12 to 14 atoms): 488 to 882 s each on 8 vCPUs (AMD EPYC, Intel Xeon).", "ωB97X-D3(BJ) relaxations of an anion, with its vibrations, and its single points in four functionals and with spin–orbit coupling, in PySCF, 2 runs (12 to 14 atoms): 1,282 to 1,330 s each on 8 vCPUs (AMD EPYC).", "ωB97X-D3(BJ) relaxations of an anion, with its vibrations, and its single points in four functionals and with spin–orbit coupling, in PySCF, 4 runs (2 to 14 atoms): 16 to 557 s each on 4 vCPUs (AMD EPYC).", "ωB97X-D3(BJ) relaxations of a neutral species, with its vibrations, and its single points in four functionals and with spin–orbit coupling, and its ions at that structure, its Hartree–Fock orbitals and its dipole in small fields, in PySCF, 3 runs (2 to 9 atoms): 21 to 533 s each on 4 vCPUs (AMD EPYC).", "CCSD(T) in a quadruple-zeta basis, in PySCF, 3 runs (5 atoms): 124 to 571 s each on 8 vCPUs (AMD EPYC).", "ωB97X-D3(BJ) relaxations of a cation, with its vibrations, and its single points in four functionals and with spin–orbit coupling, in PySCF, 3 runs (2 to 9 atoms): 16 to 242 s each on 4 vCPUs (AMD EPYC, Intel Xeon).", "CCSD(T) in a quadruple-zeta basis, in PySCF, 6 runs (2 to 9 atoms): 8 to 250 s each on 4 vCPUs (AMD EPYC, Intel Xeon).", "search over shapes, conformers and spins, with the learned potential OrbMol-v2 (12 atoms): 60 s on 4 vCPUs (AMD EPYC)."]}